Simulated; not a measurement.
{"formula": "Cs2Cd3Cl8", "space_group": "C2/m", "property": "electric field gradients and quadrupole couplings", "method": {"name": "r²SCAN+rVV10", "program": "dft", "known_error": "In our tests on 74 crystals, 83 quadrupole couplings of various elements lay typically 10% from the measured ones, and within 25% four times in five, though small ones can be far off."}, "notes": ["The gradients are for atoms at rest. Vzz is the tensor's principal value of largest size. A coupling is the size of eQVzz/h, for the isotope's tabulated quadrupole moment Q (Stone, IAEA, INDC(NDS)-0833, 2021). A site's number counts its element's sites in the structure's order.", "The remaining notes are on the crystal's structure and ground state.", "The gap of a halide in r²SCAN+rVV10 is typically 25 to 35% too narrow, by our tests."], "values": {"sites": {"Cs": {"Vzz_1e21_V_per_m2": -10.3, "asymmetry": 0.33, "isotope": "133Cs", "quadrupole_coupling_size_MHz": 0.857, "highest_NQR_line_MHz": 0.182}, "Cd1": {"Vzz_1e21_V_per_m2": 5.66, "asymmetry": 0.21}, "Cd2": {"Vzz_1e21_V_per_m2": -2.93, "asymmetry": 0.74}, "Cl1": {"Vzz_1e21_V_per_m2": -2.21, "asymmetry": 0.08, "Vzz_axis": "at 54° to its shortest bond (to Cd)", "isotope": "35Cl", "quadrupole_coupling_size_MHz": 4.38, "highest_NQR_line_MHz": 2.19}, "Cl2": {"Vzz_1e21_V_per_m2": -8.57, "asymmetry": 0.34, "Vzz_axis": "at 87° to its shortest bond (to Cd)", "isotope": "35Cl", "quadrupole_coupling_size_MHz": 16.9, "highest_NQR_line_MHz": 8.63}, "Cl3": {"Vzz_1e21_V_per_m2": -7.95, "asymmetry": 0.46, "Vzz_axis": "at 86° to its shortest bond (to Cd)", "isotope": "35Cl", "quadrupole_coupling_size_MHz": 15.7, "highest_NQR_line_MHz": 8.13}}}, "structure": {"cell": {"a": 16.414, "b": 7.823, "c": 6.803, "beta": 107.02}, "sites": [["Cs", "4i", 0.2629, 0, 0.8281], ["Cd", "2a", 0, 0, 0], ["Cd", "4h", 0, 0.2591, 0.5], ["Cl", "4i", 0.0927, 0, 0.3973], ["Cl", "4i", 0.396, 0, 0.5382], ["Cl", "8j", 0.0895, 0.2325, 0.8849]], "relaxed_in": "r²SCAN+rVV10", "starting_structure": "a calculated one from the Alexandria database"}, "ground_state": {"method": "r²SCAN+rVV10", "program": "dft", "energy_above_hull_meV_per_atom": 50, "magnetic_order": "none"}, "notes_on_the_results": {"notes": ["By Löwdin's projections, Cl1's p orbital along the axis of Vzz holds 1.89 electrons, and the two across it 1.88 each on average; Cl2's p orbital along the axis of Vzz holds 1.95 electrons, and the two across it 1.85 each on average; Cl3's p orbital along the axis of Vzz holds 1.93 electrons, and the two across it 1.84 each on average. These counts move charge from anions to cations, so they compare only between sites with like neighbours, and to about 0.03 electron. In our tests an imbalance of under 0.2 electron followed the gradient poorly."]}, "run_times": {"this_property": ["r²SCAN+rVV10 single point with electric field gradients (13 atoms, 120 k-points): 8 s on 16 vCPUs (AMD EPYC).", "r²SCAN+rVV10 single point (13 atoms, 120 k-points): 12 s on 16 vCPUs (AMD EPYC).", "Together these used 5.3 vCPU-minutes."]}}